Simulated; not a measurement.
{"material": "amorphous Si₈₀B₂₀ oxynitride with 69% N", "family": "silicate glasses and oxynitrides", "design": {"base": "Si", "second": "B", "second_percent": 20, "third": null, "third_percent": 0, "fourth": null, "fourth_percent": 0, "nitrogen": 69}, "nominal_atomic_percent": {"B": 8.29, "N": 40.4, "O": 18.15, "Si": 33.16}, "method": "One cell of this glass, which learned potentials quenched from the melt and DFT then relaxed. One cell's values scatter about the glass's. Springs kept the hot anions from pairing. So fast a quench leaves more disorder than a real glass has, and the composition may really crystallise or unmix. VASP then calculated the cells in r²SCAN+rVV10 at one k-point, without spin. A cell counts as relaxed if no force is over 0.15 eV/Å. A learned potential proposes how the ions follow a strain or a field, and directions in which it slides are pinned. That can leave one cell's modulus a fifth too high. The moduli are Voigt's averages, an upper bound. Neighbours are counted within 1.32 times the cation's usual distance to its three nearest anions, and their means are over the cations. The mean bond length averages each kind of bond's median. The formation energy is from the elements' crystals and molecules, whose runs had their own cutoff and k-meshes, with no correction. The electrons' responses are plain r²SCAN's. The spectrum is of independent electrons on a finer mesh, with the empty bands raised by HSE06's shift. Tauc's line is fitted where α is 30,000 to 200,000 per cm, and no gap is given where it ends well below the cells' lowest transitions. The index is at 633 nm, from ε∞ in a finite field, with that spectrum's dispersion.", "check_against_measurements": {"summary": "Against measurements on dense films and bulk glasses of oxides and oxynitrides, this method's mean error, and its root-mean-square error in a change, were: density 1% low and 5% (45 cases); Young's modulus 18% low and 21% (29 cases); index 1% high and 3% (34 cases); dielectric constant κ 3% low and 37% (76 cases); Tauc gap 13% low and 23% (31 cases, and 1 with no value). Over amorphous materials of all sorts, they were 1% high and 2% for 50 bond lengths, and 1% high and 13% for 53 coordination numbers. No formation energy or thermal conductivity was compared.", "properties": {"density": {"bar": "met", "least_change_taken_as_resolved": "12%"}, "Young's modulus": {"bar": "missed, with an error in a change of 21% (23% among films), against a bar of 11% and 64% for predicting no change", "least_change_taken_as_resolved": "26%"}, "refractive index": {"bar": "missed, with an error in a change of 4.1% among films, against a bar of 3.5% and 19% for predicting no change", "least_change_taken_as_resolved": "7%"}, "dielectric constant κ": {"bar": "missed, with an error in a change of 37% (45% among films), against a bar of 15% and 90% for predicting no change", "least_change_taken_as_resolved": "57%"}, "Tauc gap": {"bar": "missed, with an error in a change of 23%, against a bar of 9% and 39% for predicting no change", "least_change_taken_as_resolved": "26%"}, "mean bond length": {"bar": "missed, with an error in a change of 2.7% among films, against a bar of 2% and 22% for predicting no change", "least_change_taken_as_resolved": "4%"}, "mean coordination number": {"bar": "missed, with an error in a change of 13% (15% among films), against a bar of 10% and 69% for predicting no change", "least_change_taken_as_resolved": "17%"}}}, "caution": "Some of these results are doubtful; see the notes after them.", "atoms_in_the_cell": {"B": 8, "N": 40, "O": 18, "Si": 33}, "density_g_per_cm3": 2.806, "youngs_modulus_gpa": 194.512, "mean_coordination": 3.805, "mean_bond_length_angstrom": 1.675, "formation_energy_ev_per_atom": -1.508, "bulk_modulus_gpa": 129.166, "shear_modulus_gpa": 77.866, "failures": [], "structure_from_the_learned_potential": {"cubic_cell_side_angstrom": 10.331, "positions_angstrom": {"B": [[1.578, 0.503, 5.377], [3.649, 0.589, 1.356], [7.576, 2.814, 6.601], [2.145, 9.459, 10.182], [2.754, 3.899, 3.644], [3.723, 9.469, 6.136], [6.679, 3.355, 8.777], [7.993, 4.972, 7.576]], "N": [[7.649, 8.773, 7.517], [1.264, 1.223, 4.161], [8.937, 2.225, 10.329], [7.76, 7.124, 5.644], [4.639, 1.612, 1.537], [5.874, 3.564, 2.46], [5.224, 0.91, 4.128], [6.108, 9.306, 1.553], [3.098, 10.319, 2.532], [1.661, 6.593, 8.021], [0.094, 2.739, 1.857], [8.855, 6.043, 7.994], [10.23, 8.341, 6.894], [9.662, 10.065, 1.299], [1.543, 8.701, 0.926], [7.602, 10.204, 10.005], [3.475, 2.66, 3.74], [8.61, 7.89, 1.81], [7.471, 2.402, 8.041], [4.662, 2.0, 6.96], [4.102, 7.91, 1.497], [8.636, 5.186, 0.794], [3.465, 10.181, 0.108], [9.529, 0.537, 8.162], [6.902, 4.734, 8.545], [5.246, 9.579, 6.246], [0.4, 4.357, 9.572], [3.079, 3.771, 8.878], [2.978, 0.112, 5.361], [7.134, 7.202, 9.69], [7.971, 4.239, 6.317], [3.511, 5.148, 3.438], [7.643, 0.362, 3.018], [5.548, 2.903, 9.585], [7.141, 1.784, 5.639], [6.24, 6.269, 2.279], [5.603, 6.845, 7.175], [5.894, 5.185, 4.82], [1.595, 9.459, 8.828], [10.094, 7.23, 10.024]], "O": [[4.642, 5.973, 9.518], [1.383, 3.914, 3.83], [1.063, 1.118, 10.259], [2.231, 5.944, 0.197], [1.63, 6.209, 5.287], [1.482, 1.972, 8.015], [8.891, 10.221, 5.312], [2.133, 7.759, 3.359], [4.096, 7.11, 4.961], [1.166, 4.214, 6.975], [5.821, 8.55, 3.82], [0.833, 0.212, 6.437], [5.381, 8.874, 9.202], [9.28, 2.406, 4.244], [3.61, 5.111, 6.552], [8.388, 5.445, 3.588], [2.944, 8.535, 6.789], [3.95, 4.212, 0.982]], "Si": [[9.648, 9.964, 6.711], [8.027, 6.204, 2.147], [5.574, 7.8, 2.357], [9.643, 3.743, 0.536], [10.14, 8.412, 0.993], [8.276, 1.15, 4.467], [5.563, 1.012, 5.931], [4.985, 2.265, 3.119], [2.975, 1.0, 3.911], [7.963, 9.714, 1.481], [5.323, 5.048, 3.193], [0.425, 2.593, 3.55], [8.632, 6.348, 9.749], [4.34, 2.734, 8.342], [8.794, 7.453, 6.99], [0.958, 6.088, 9.52], [4.762, 9.09, 0.342], [8.281, 1.243, 9.088], [7.589, 5.48, 5.045], [6.093, 10.065, 3.232], [1.522, 8.273, 7.584], [2.691, 8.665, 2.154], [2.023, 5.543, 6.705], [6.4, 8.222, 6.444], [5.125, 3.101, 0.89], [7.044, 8.864, 9.13], [2.781, 6.534, 4.185], [1.423, 3.513, 8.423], [10.116, 1.322, 0.918], [4.822, 5.984, 5.92], [6.012, 6.228, 8.745], [3.458, 5.028, 10.034], [0.839, 0.651, 8.681]]}}, "structure_relaxed_by_dft": {"cubic_cell_side_angstrom": 10.328, "positions_angstrom": {"B": [[1.576, 0.502, 5.386], [3.65, 0.593, 1.366], [7.576, 2.813, 6.591], [2.14, 9.471, 10.173], [2.761, 3.897, 3.643], [3.725, 9.455, 6.139], [6.679, 3.36, 8.767], [7.998, 4.971, 7.568]], "N": [[7.662, 8.768, 7.513], [1.274, 1.231, 4.171], [8.926, 2.227, 10.323], [7.753, 7.109, 5.652], [4.658, 1.603, 1.543], [5.883, 3.567, 2.459], [5.221, 0.907, 4.132], [6.115, 9.308, 1.548], [3.095, 10.316, 2.54], [1.655, 6.589, 8.02], [0.091, 2.732, 1.86], [8.861, 6.039, 7.988], [10.235, 8.343, 6.883], [9.652, 10.064, 1.307], [1.538, 8.714, 0.921], [7.606, 10.194, 10.002], [3.49, 2.666, 3.764], [8.612, 7.885, 1.809], [7.468, 2.403, 8.032], [4.665, 1.984, 6.974], [4.097, 7.924, 1.489], [8.63, 5.184, 0.801], [3.465, 10.195, 0.105], [9.519, 0.546, 8.153], [6.897, 4.739, 8.525], [5.252, 9.568, 6.247], [0.391, 4.358, 9.572], [3.069, 3.775, 8.884], [2.976, 0.095, 5.365], [7.131, 7.197, 9.681], [7.979, 4.236, 6.31], [3.51, 5.148, 3.43], [7.635, 0.37, 3.016], [5.549, 2.909, 9.58], [7.133, 1.784, 5.632], [6.24, 6.273, 2.275], [5.589, 6.85, 7.171], [5.89, 5.178, 4.821], [1.593, 9.458, 8.821], [10.091, 7.22, 10.029]], "O": [[4.644, 5.962, 9.525], [1.383, 3.914, 3.827], [1.053, 1.113, 10.244], [2.231, 5.948, 0.205], [1.628, 6.21, 5.283], [1.494, 1.978, 8.01], [8.886, 10.218, 5.303], [2.124, 7.748, 3.348], [4.093, 7.109, 4.952], [1.152, 4.217, 6.972], [5.819, 8.545, 3.814], [0.822, 0.235, 6.45], [5.383, 8.872, 9.196], [9.28, 2.409, 4.249], [3.603, 5.11, 6.547], [8.384, 5.443, 3.583], [2.95, 8.518, 6.795], [3.939, 4.191, 0.989]], "Si": [[9.635, 9.961, 6.708], [8.025, 6.207, 2.149], [5.567, 7.8, 2.348], [9.638, 3.741, 0.54], [10.138, 8.412, 0.989], [8.269, 1.154, 4.463], [5.563, 1.002, 5.938], [4.998, 2.27, 3.129], [2.986, 1.0, 3.927], [7.959, 9.707, 1.486], [5.324, 5.051, 3.19], [0.428, 2.593, 3.551], [8.627, 6.342, 9.744], [4.318, 2.716, 8.355], [8.806, 7.445, 6.98], [0.959, 6.088, 9.522], [4.76, 9.104, 0.336], [8.268, 1.241, 9.083], [7.589, 5.469, 5.045], [6.089, 10.064, 3.229], [1.527, 8.268, 7.584], [2.682, 8.666, 2.151], [2.016, 5.543, 6.703], [6.407, 8.213, 6.442], [5.132, 3.093, 0.895], [7.045, 8.855, 9.127], [2.777, 6.53, 4.177], [1.413, 3.516, 8.422], [10.109, 1.32, 0.912], [4.819, 5.981, 5.917], [6.006, 6.228, 8.735], [3.456, 5.023, 10.044], [0.841, 0.651, 8.653]]}}, "notes_on_the_results": {"known_limit": "Over the 6 cells of amorphous Si₈₀B₂₀ oxynitride with 69% N, 3 of the 49 B atoms have only two neighbours. The learned potential's fast quench often leaves such atoms, so boron's coordination here, and the properties that depend on it, needn't be a real glass's."}, "run_times": ["melt and quench on the learned potential PET-MAD-S 1.6 (with VASP's single points, to correct its pressure), 6 runs (99 to 101 atoms): 4,828 to 7,001 s each on 4 vCPUs (AMD EPYC).", "r²SCAN+rVV10 relaxation in VASP, 6 runs (99 to 101 atoms): 240 to 465 s each on 16 vCPUs (AMD EPYC).", "r²SCAN response to a field in VASP, 4 runs (99 to 101 atoms): 711 to 1,186 s each on 16 vCPUs (AMD EPYC).", "r²SCAN+rVV10 force constants in VASP, 4 runs (99 to 101 atoms): 324 to 720 s each on 16 vCPUs (AMD EPYC, Intel Xeon).", "r²SCAN+rVV10 elastic constants in VASP, 6 runs (99 to 101 atoms): 525 to 801 s each on 16 vCPUs (AMD EPYC, Intel Xeon).", "HSE06 levels in VASP, 4 runs (99 to 101 atoms): 52 to 141 s each on 16 vCPUs (AMD EPYC).", "r²SCAN optical spectrum in VASP, 4 runs (99 to 101 atoms): 275 to 393 s each on 16 vCPUs (AMD EPYC, Intel Xeon)."]}